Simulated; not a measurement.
{"formula": "K4Nb2OS10", "space_group": "Pca2_1", "property": "refractive index and optical absorption", "method": {"name": "r²SCAN+rVV10 by independent particles, moved to HSE06's gap, without excitons, local fields, phonons or spin–orbit coupling", "program": "dft", "known_error": "In our tests on 54 crystals with direct gaps over 1.2 eV, it missed the refractive index measured below the gap by 3% on average, while Abbe numbers were about a quarter too high, and absorption near the edge was often only half the measured."}, "notes": ["The onsets share the error of HSE06's gap. In our tests on 25 oxides of early transition metals to which it gave 2 to 4 eV, HSE06 missed the measured gap, mostly an edge of absorption, by 0.4 eV on average, and was usually too wide.", "Coordinates of k are in the reciprocal axes of the conventional cell.", "The remaining notes are on the crystal's structure and ground state.", "The gap in r²SCAN+rVV10 is typically 20 to 30% too narrow, by our tests."], "structure": {"cell": {"a": 12.583, "b": 7.475, "c": 17.723}, "sites": [["K", "4a", 0.0576, 0.2099, 0], ["K", "4a", 0.1004, 0.1393, 0.3], ["K", "4a", 0.2387, 0.6588, 0.365], ["K", "4a", 0.2384, 0.8156, 0.1372], ["Nb", "4a", 0.0374, 0.2589, 0.7314], ["Nb", "4a", 0.1041, 0.2168, 0.5393], ["O", "4a", 0.0858, 0.7705, 0.2767], ["S", "4a", 0.0058, 0.0269, 0.6323], ["S", "4a", 0.0108, 0.5297, 0.1287], ["S", "4a", 0.0465, 0.4158, 0.4338], ["S", "4a", 0.0649, 0.5851, 0.7208], ["S", "4a", 0.0697, 0.7517, 0.9779], ["S", "4a", 0.1486, 0.0203, 0.7893], ["S", "4a", 0.1602, 0.2676, 0.8417], ["S", "4a", 0.1794, 0.9907, 0.474], ["S", "4a", 0.2342, 0.2522, 0.6451], ["S", "4a", 0.2454, 0.4341, 0.5573]], "relaxed_in": "r²SCAN+rVV10", "starting_structure": "a calculated one from the Materials Project"}, "values": {"refractive_index_at_long_wavelengths": 2.24, "electronic_permittivity": 5.02, "refractive_index_at_589_nm": 2.41, "refractive_index_at_589_nm_by_polarisation": {"along a": 2.33, "along b": 2.45, "along c": 2.45}, "birefringence_at_long_wavelengths": 0.105, "birefringence_at_589_nm": 0.122, "abbe_number": null, "onset_of_direct_absorption_at_1_per_μm_eV": 2.55, "onset_above_band_gap_eV": 0.09, "onset_of_direct_absorption_at_10_per_μm_eV": 2.89, "direct_absorption_at_589_nm_per_μm": 0, "efficiency_of_an_ideal_solar_cell_0.5_μm_thick_by_direct_absorption_percent": 11.4}, "ground_state": {"method": "r²SCAN+rVV10", "program": "dft", "energy_above_hull_meV_per_atom": 6, "magnetic_order": "none"}, "notes_on_the_results": {"notes": ["Every transition is moved up by 0.70 eV, which makes the least direct gap 2.47 eV, as in HSE06. That is also its band gap.", "The transition across r²SCAN+rVV10's least direct gap, at the zone-boundary point k = (0, 0.5, 0), is weak: its Kane energy 2|p|²/m is 0.12 eV, as a mean over polarisations (0.36 along a, 0.00 along b and 0.00 along c). That is summed over the 3 transitions within about 0.03 eV of the lowest. The first transition at that point whose mean Kane energy is 1 eV or more lies 1.27 eV higher.", "Some polarisation reaches 1 per μm at 2.50 eV, and at 2.60 eV all of them do, a spread of 0.10 eV. By axis, it is first reached at 2.50 eV along a, 2.58 eV along b and 2.60 eV along c.", "Up to 9 eV, the mean ε₂, smoothed by 0.1 eV, has peaks of 3.6 at 4.2 eV, 5.7 at 6.0 eV and 5.3 at 7.2 eV.", "The mean index rises by 0.2432 from 656 to 486 nm, for an Abbe number of 5.8, which doesn't count, since the crystal absorbs at or near those wavelengths.", "Sunlight (AM1.5G) offers 6.6 mA/cm² above the band gap of 2.47 eV, of which a film 500 nm thick on a mirror, with no reflection at its front, absorbs 5.7. With only the radiative loss of a perfect absorber with that gap, a film's efficiency would be 11.4%."]}, "run_times": {"this_property": ["HSE06 single point with band energies (68 atoms, 4 k-points, bands at 6 k-points): 4.6 min on 32 vCPUs (Intel Xeon).", "r²SCAN+rVV10 single point with independent-particle optics (68 atoms, 12 k-points, 6-point k-mesh for the optics, 598 bands, k·p interpolation between the k-points): 2.0 min on 16 vCPUs (AMD EPYC).", "r²SCAN+rVV10 single point with independent-particle optics (68 atoms, 12 k-points, 1 k-point for the optics, 155 empty bands): 99 s on 16 vCPUs (AMD EPYC).", "Together these used 3.4 vCPU-hours."]}}